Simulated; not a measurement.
{"formula": "MnAsTe4", "space_group": "P2/m", "property": "electric field gradients and quadrupole couplings", "method": {"name": "r²SCAN+rVV10", "program": "dft", "known_error": "In our tests on 74 crystals, none a known magnet or with a U, 83 quadrupole couplings lay typically 10% from the measured ones, but small ones can be far off, and in four salts with nearly degenerate d orbitals Fe's Mössbauer splittings were mostly 1.6 to 3 times too large."}, "notes": ["The gradients are for atoms at rest. Vzz is the tensor's principal value of largest size. A coupling is the size of eQVzz/h, for the isotope's tabulated quadrupole moment Q (Stone, IAEA, INDC(NDS)-0833, 2021). A site's number counts its element's sites in the structure's order.", "Spin–orbit coupling is left out, which can move the gradients at and beside Te. In our tests it moved some heavy elements' by next to nothing, and Bi's in Bi₂Se₃ by over half.", "The gradients are those of the magnetic state, whose order, uneven filling of the orbitals or slight distortion can give a site a gradient or an asymmetry that the structure's symmetry forbids. Where it makes a site's atoms differ, the largest is given. An NQR line leaves out the hyperfine field of that order, which would split it.", "The remaining notes are on the crystal's structure and ground state.", "r²SCAN+rVV10 can give a metal moments that are too large, or that the real one lacks, and can choose the wrong order."], "caution": "Some of these results are doubtful; see the notes after them.", "values": {"sites": {"Mn": {"Vzz_1e21_V_per_m2": 0.24, "asymmetry": 0.64, "isotope": "55Mn", "quadrupole_coupling_size_MHz": 1.95, "highest_NQR_line_MHz": 0.547}, "As": {"Vzz_1e21_V_per_m2": 3.13, "asymmetry": 0.92, "Vzz_axis": "at 42° to its shortest bond (to Te)", "isotope": "75As", "quadrupole_coupling_size_MHz": 23.5, "highest_NQR_line_MHz": 13.3}, "Te1": {"Vzz_1e21_V_per_m2": -16.4, "asymmetry": 0.42}, "Te2": {"Vzz_1e21_V_per_m2": 11.3, "asymmetry": 0.67}}}, "structure": {"cell": {"a": 6.755, "b": 3.811, "c": 6.9, "beta": 110.78}, "sites": [["Mn", "1a", 0, 0, 0], ["As", "1f", 0, 0.5, 0.5], ["Te", "2m", 0.2608, 0, 0.7808], ["Te", "2n", 0.2481, 0.5, 0.2434]], "relaxed_in": "r²SCAN+rVV10", "starting_structure": "a calculated one from the Alexandria database"}, "ground_state": {"method": "r²SCAN+rVV10", "program": "dft", "energy_above_hull_meV_per_atom": 62, "magnetic_order": "ferromagnetic", "kind_of_order_is_decided_in_this_method": false}, "notes_on_the_results": {"notes": ["By Löwdin's projections, As's p orbital along the axis of Vzz holds 1.00 electrons, and the two across it 1.04 each on average. These counts move charge from anions to cations, so they compare only between sites with like neighbours, and to about 0.03 electron. In our tests an imbalance of under 0.2 electron followed the gradient poorly.", "At Mn, Te1 and Te2, a coarser mesh of k-points may change the gradient by up to a quarter, or by 0.04 × 10²¹ V/m² where it is small.", "Where the asymmetry is near 1, Vzz's sign and axis say little.", "The remaining notes are on the crystal's structure and ground state.", "The magnetic order is undecided, since the lowest states are too close to rank with confidence."]}, "run_times": {"this_property": ["r²SCAN+rVV10 single point with electric field gradients, 2 runs (6 atoms, spin-polarised): 72 s (1,134 k-points) and 2.1 min (2,376 k-points) on 16 vCPUs (AMD EPYC).", "r²SCAN+rVV10 single point (6 atoms, 560 k-points, spin-polarised): 42 s on 16 vCPUs (AMD EPYC).", "Together these used 64 vCPU-minutes."]}}